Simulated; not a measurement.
{"material": "amorphous SiO₂/largely crystalline HfO₂ with an oxide layer of 75% Eu and 25% U", "family": "dipole layers between amorphous silica and largely crystalline hafnia", "design": {"dopant": "Eu", "codopant": "U", "share": 25}, "added_cations_1e14_per_cm2": {"Eu": 5.44, "U": 1.81}, "method": "Learned potentials made this structure. NEP89 quenched the two films, and PET-MAD relaxed them, and then, with every mass set to 25 u, melted the middle of the stack at 5000 K, held it at 3200 K for 4.5 ps, cooled it to 1400 K in 9 ps and then to 100 K, and relaxed it. r²SCAN in VASP at 420 eV (PAW, Γ point, dipole correction) then relaxed it for up to 12 steps, towards 0.12 eV/Å. Atoms tagged 0 stayed where the potentials put them, and those tagged 2 moved as one body. A threshold shift is the vacuum step of a blank, which is the same stack with a layer of HfO₂, less this stack's. The learned potential is poor for open 4f shells, so it melted Y in place of Eu, and only the DFT relaxation tells the two apart. There Eu is trivalent, with its 4f electrons held in the core, so their levels are left out of the gap. Our DFT code has no PAW file of Eu, Gd or Yb with 4f in the core, so VASP calculated these cells. The undoped ones are our DFT code's.", "check_against_measurements": "This method missed its check: for six elements, differences between mean shifts were 0.32 V off, where 0.25 was allowed and predicting no change gives 0.44. That supports a large change's direction, and not its size. The other quantities are unchecked. No measured shift was compared for Eu. No measured shift was compared for U.", "limits": "There is no silicon channel, gate metal or fixed charge, and the layer was put at the interface by hand. The potentials have no explicit long-range electrostatics. PET-MAD's energies favour large dipoles more than r²SCAN's do, so it probably exaggerates differences between layers. The slab's free faces can set its gap. The melt's height is fixed by an assumed volume for each oxide, which the added thickness mostly repeats.", "note": "This is one small glass. Its step scatters from glass to glass by 0.6 to 1.2 V, depending on the layer, so only the mean of many is a prediction. A state's shares are of its weight inside VASP's PAW spheres, and another division would give other shares.", "zero_of_the_shifts": "The blank only adds HfO₂ to HfO₂, which should shift nothing, yet its vacuum step lies 0.26 ± 0.05 V from that of the stack with no layer, for an unknown cause. So the zero of these shifts is unsure by about that much, and those from the blank were mostly more negative than the measured ones.", "threshold_shift_of_all_cells_V": {"mean": -0.337, "standard_error": 0.071, "cells": 123, "mean_from_the_stack_with_no_layer": -0.099}, "r2SCAN": {"vacuum_step_hafnia_less_silica_eV": -1.644, "slab_gap_eV": 1.982, "highest_filled_state_shares": {"O": 0.85, "Si": 0.0, "Hf": 0.02, "Eu": 0.11, "U": 0.01}, "lowest_empty_state_shares": {"O": 0.0, "Si": 0.0, "Hf": 0.0, "Eu": 0.0, "U": 1.0}, "threshold_shift_V": 0.004, "largest_force_left_eV_per_angstrom": 0.565, "dopants": {"Eu": {"effective_coordination_number": 5.22, "oxygen_bond_angstrom": 2.299, "share_of_its_oxygens_on_Si": 0.36, "share_of_its_oxygens_on_Hf": 0.36}, "U": {"effective_coordination_number": 4.86, "oxygen_bond_angstrom": 2.04, "share_of_its_oxygens_on_Si": 0.27, "share_of_its_oxygens_on_Hf": 0.09}}, "Si_O_Si_bridges": 44, "oxygens_on_one_Si": 8, "O_O_bonds": 0}, "HSE06_on_that_structure": {"slab_gap_eV": 3.532}, "structure_from_the_learned_potentials": {"cell_angstrom": [10.5, 10.5, 29.0], "elements": "O O Si O Si O Si O O O O Si O Si O O Si O O O O O O Si O O O O Si O O O Si Si Si O O Si O O Si O Si O O Si Si O O Si O Si Si O Si Si O O O O O O O O O O O Si O O Si Si O O Hf Hf O O O Hf Hf O O O O Hf Hf O Hf O Hf Hf O O O O O O O Hf Hf O O O O O O O O O Hf Hf O O O Hf Hf O O Hf O Hf O O O O Hf O Hf Hf O Hf Hf O O O O O Hf O Hf O O O O O O O Eu O O O O O O O O Eu U O U Eu Eu O O Eu Eu", "tags": "00001100111011010101000000110000100001011011001110101111010001100100101011122122111212212221211121221111211112211212122221222111222112221212122111111111111111111111111", "positions_angstrom": [[2.664, 7.051, 7.257], [5.564, 3.476, 7.728], [6.219, 0.589, 6.758], [2.446, 10.055, 8.668], [5.211, 4.624, 12.929], [7.013, 9.942, 9.95], [6.163, 3.412, 6.228], [1.375, 8.033, 5.224], [8.432, 8.898, 11.756], [6.67, 6.369, 9.749], [0.141, 7.71, 11.755], [8.824, 4.387, 7.046], [8.218, 7.317, 19.216], [4.709, 2.264, 11.151], [7.292, 1.156, 7.87], [1.085, 5.43, 10.881], [5.41, 6.345, 5.734], [4.174, 7.066, 9.611], [6.736, 7.254, 5.425], [10.417, 9.566, 9.912], [0.376, 8.959, 7.476], [8.032, 5.595, 7.726], [9.531, 3.603, 8.286], [0.558, 3.048, 8.308], [3.46, 4.846, 8.307], [6.916, 9.828, 6.024], [5.158, 2.06, 18.187], [5.881, 1.697, 10.175], [0.179, 8.973, 5.877], [4.008, 6.889, 5.04], [3.392, 2.081, 8.329], [5.607, 4.732, 5.411], [0.767, 3.88, 11.198], [7.649, 8.38, 6.216], [3.836, 6.4, 8.184], [9.908, 4.815, 5.905], [5.872, 1.86, 5.761], [9.576, 8.414, 10.714], [5.21, 6.528, 7.333], [1.548, 7.682, 9.562], [9.156, 2.025, 11.845], [7.77, 8.082, 7.826], [5.404, 6.82, 10.644], [9.107, 7.198, 9.753], [9.162, 8.438, 5.578], [3.307, 0.58, 7.706], [7.872, 6.798, 8.781], [10.414, 1.074, 12.139], [9.715, 3.59, 11.629], [0.934, 4.253, 5.8], [5.03, 5.686, 11.715], [4.21, 3.451, 8.592], [7.2, 1.017, 9.553], [3.603, 1.2, 11.563], [1.13, 9.102, 8.886], [6.852, 9.408, 11.492], [0.987, 2.714, 5.178], [4.258, 3.513, 10.204], [1.383, 4.032, 7.329], [1.86, 5.415, 5.167], [4.829, 0.07, 7.454], [1.08, 3.032, 9.826], [8.447, 1.616, 10.405], [2.594, 0.757, 6.251], [7.766, 3.491, 6.246], [5.206, 3.06, 12.51], [0.278, 0.039, 5.371], [2.464, 6.873, 5.637], [5.84, 8.132, 11.476], [0.528, 1.597, 7.56], [1.481, 6.99, 11.039], [1.073, 1.298, 6.03], [3.044, 9.449, 17.902], [7.622, 2.166, 18.624], [6.573, 3.606, 17.554], [2.705, 8.829, 23.539], [1.234, 8.832, 22.145], [10.497, 1.723, 18.226], [9.205, 8.84, 21.938], [2.706, 1.828, 23.538], [9.455, 8.801, 19.779], [10.488, 0.125, 20.301], [1.341, 9.436, 13.855], [1.559, 0.081, 23.96], [0.342, 8.909, 18.368], [2.706, 5.326, 23.536], [0.122, 3.579, 22.423], [2.661, 0.05, 20.175], [7.959, 5.331, 23.523], [4.004, 7.078, 23.909], [5.368, 7.08, 22.433], [3.866, 1.961, 19.767], [4.002, 0.079, 23.914], [7.104, 2.457, 15.888], [2.48, 3.847, 19.736], [5.157, 8.25, 14.612], [9.205, 1.83, 21.941], [2.061, 4.476, 16.786], [1.237, 5.328, 22.14], [5.366, 0.08, 22.436], [6.425, 6.661, 18.636], [10.444, 7.074, 20.383], [5.497, 8.829, 18.602], [5.249, 6.95, 20.31], [3.951, 8.834, 21.953], [5.077, 5.108, 18.223], [2.868, 7.052, 19.347], [5.001, 3.574, 20.397], [10.115, 3.531, 20.175], [6.481, 8.831, 22.14], [5.37, 3.579, 22.433], [3.882, 5.286, 19.846], [0.098, 5.304, 18.266], [6.483, 1.828, 22.146], [5.188, 0.285, 20.184], [0.124, 7.08, 22.422], [3.843, 8.847, 19.766], [9.256, 7.083, 23.891], [6.813, 0.078, 23.958], [7.958, 8.831, 23.525], [9.209, 5.332, 21.938], [9.315, 5.461, 19.753], [1.558, 3.58, 23.96], [9.254, 0.083, 23.901], [3.955, 1.827, 21.952], [10.432, 3.672, 15.023], [1.452, 0.13, 18.622], [2.361, 2.243, 14.718], [7.96, 1.829, 23.529], [0.12, 0.083, 22.426], [4.003, 3.575, 23.909], [4.68, 8.7, 16.558], [9.182, 1.683, 19.74], [6.483, 5.331, 22.139], [6.814, 3.583, 23.954], [1.561, 7.077, 23.954], [7.543, 4.872, 18.996], [9.254, 3.581, 23.894], [6.339, 0.396, 18.425], [3.955, 5.326, 21.953], [1.17, 3.498, 18.258], [1.237, 1.831, 22.144], [6.815, 7.082, 23.953], [8.093, 10.299, 19.344], [6.41, 10.398, 12.634], [8.812, 6.954, 14.143], [8.187, 2.103, 13.168], [6.636, 4.971, 13.609], [8.286, 3.801, 14.635], [2.702, 7.348, 11.95], [4.003, 5.019, 13.981], [7.316, 5.025, 16.298], [5.948, 10.367, 16.499], [8.754, 9.738, 14.694], [6.128, 7.343, 16.825], [3.133, 7.452, 16.142], [1.406, 5.935, 14.238], [3.313, 7.214, 13.951], [10.166, 8.391, 14.119], [0.19, 7.859, 15.913], [1.849, 4.09, 14.61], [6.808, 6.744, 14.896], [1.904, 1.045, 12.828], [2.492, 1.834, 18.228], [1.69, 3.358, 12.427], [7.072, 0.589, 14.54], [1.468, 7.044, 17.475]]}, "structure_after_r2SCAN": {"cell_angstrom": [10.5, 10.5, 29.0], "elements": "O O Si O Si O Si O O O O Si O Si O O Si O O O O O O Si O O O O Si O O O Si Si Si O O Si O O Si O Si O O Si Si O O Si O Si Si O Si Si O O O O O O O O O O O Si O O Si Si O O Hf Hf O O O Hf Hf O O O O Hf Hf O Hf O Hf Hf O O O O O O O Hf Hf O O O O O O O O O Hf Hf O O O Hf Hf O O Hf O Hf O O O O Hf O Hf Hf O Hf Hf O O O O O Hf O Hf O O O O O O O Eu O O O O O O O O Eu U O U Eu Eu O O Eu Eu", "tags": "00001100111011010101000000110000100001011011001110101111010001100100101011122122111212212221211121221111211112211212122221222111222112221212122111111111111111111111111", "positions_angstrom": [[2.664, 7.051, 7.257], [5.564, 3.476, 7.728], [6.219, 0.589, 6.758], [2.446, 10.055, 8.668], [5.704, 4.755, 12.906], [7.061, 10.039, 9.916], [6.163, 3.412, 6.228], [1.375, 8.033, 5.224], [8.32, 8.611, 11.602], [6.739, 6.523, 9.805], [0.225, 7.684, 11.716], [8.824, 4.387, 7.046], [9.298, 7.493, 19.048], [5.024, 2.385, 11.143], [7.292, 1.156, 7.87], [1.332, 5.458, 10.895], [5.41, 6.345, 5.734], [4.169, 7.04, 9.621], [6.736, 7.254, 5.425], [10.38, 9.503, 9.894], [0.376, 8.959, 7.476], [8.032, 5.595, 7.726], [9.531, 3.603, 8.286], [0.558, 3.048, 8.308], [3.46, 4.846, 8.307], [6.916, 9.828, 6.024], [6.194, 2.212, 18.058], [6.235, 1.959, 10.167], [0.179, 8.973, 5.877], [4.008, 6.889, 5.04], [3.392, 2.081, 8.329], [5.607, 4.732, 5.411], [1.076, 3.89, 11.192], [7.649, 8.38, 6.216], [3.836, 6.4, 8.184], [9.908, 4.815, 5.905], [5.872, 1.86, 5.761], [9.602, 8.298, 10.677], [5.21, 6.528, 7.333], [1.622, 7.71, 9.541], [9.553, 1.932, 11.697], [7.77, 8.082, 7.826], [5.43, 6.95, 10.626], [9.256, 7.074, 9.66], [9.162, 8.438, 5.578], [3.307, 0.58, 7.706], [7.932, 6.802, 8.766], [10.854, 1.021, 11.923], [10.037, 3.557, 11.682], [0.934, 4.253, 5.8], [5.174, 5.895, 11.829], [4.21, 3.451, 8.592], [7.4, 1.082, 9.522], [4.049, 1.207, 11.596], [1.126, 9.112, 8.88], [6.891, 9.456, 11.424], [0.987, 2.714, 5.178], [4.337, 3.535, 10.203], [1.383, 4.032, 7.329], [1.86, 5.415, 5.167], [4.829, 0.07, 7.454], [1.192, 3.066, 9.783], [8.767, 1.562, 10.29], [2.594, 0.757, 6.251], [7.766, 3.491, 6.246], [5.621, 3.233, 12.413], [0.278, 0.039, 5.371], [2.464, 6.873, 5.637], [5.649, 8.363, 11.408], [0.528, 1.597, 7.56], [1.628, 7.04, 11.015], [1.073, 1.298, 6.03], [4.044, 9.57, 17.81], [8.655, 2.339, 18.544], [7.607, 3.737, 17.391], [3.831, 9.014, 23.371], [2.36, 9.017, 21.978], [11.539, 1.879, 18.098], [10.331, 9.025, 21.77], [3.832, 2.012, 23.37], [10.496, 8.984, 19.63], [11.571, 0.301, 20.165], [1.932, 9.246, 13.942], [2.685, 0.265, 23.792], [1.332, 9.183, 18.182], [3.832, 5.51, 23.368], [1.248, 3.763, 22.255], [3.766, 0.223, 20.061], [9.085, 5.516, 23.355], [5.13, 7.263, 23.741], [6.494, 7.265, 22.265], [4.949, 2.161, 19.639], [5.128, 0.263, 23.746], [8.053, 2.494, 15.824], [3.6, 4.034, 19.57], [6.023, 8.539, 14.499], [10.331, 2.015, 21.773], [2.947, 4.42, 16.553], [2.363, 5.513, 21.972], [6.492, 0.264, 22.268], [7.504, 6.817, 18.444], [11.536, 7.278, 20.204], [6.541, 8.988, 18.481], [6.391, 7.091, 20.156], [5.077, 9.018, 21.785], [6.143, 5.286, 18.082], [3.972, 7.229, 19.268], [6.118, 3.755, 20.247], [11.197, 3.697, 20.022], [7.607, 9.016, 21.972], [6.496, 3.764, 22.265], [4.989, 5.468, 19.712], [1.22, 5.456, 18.186], [7.609, 2.013, 21.978], [6.296, 0.468, 20.049], [1.25, 7.265, 22.254], [4.929, 9.018, 19.647], [10.382, 7.268, 23.723], [7.939, 0.262, 23.79], [9.084, 9.016, 23.357], [10.335, 5.516, 21.77], [10.389, 5.654, 19.599], [2.684, 3.765, 23.792], [10.38, 0.267, 23.734], [5.081, 2.011, 21.784], [11.158, 3.744, 14.9], [2.522, 0.314, 18.54], [2.974, 2.248, 14.594], [9.086, 2.013, 23.361], [1.246, 0.267, 22.258], [5.129, 3.76, 23.741], [5.614, 8.832, 16.452], [10.233, 1.846, 19.597], [7.609, 5.516, 21.971], [7.94, 3.768, 23.786], [2.687, 7.262, 23.786], [8.662, 5.067, 18.754], [10.38, 3.766, 23.726], [7.386, 0.574, 18.303], [5.081, 5.51, 21.785], [2.199, 3.621, 18.188], [2.363, 2.016, 21.976], [7.941, 7.266, 23.785], [9.164, 10.482, 19.194], [6.726, 10.496, 12.588], [9.816, 6.274, 13.981], [8.667, 1.955, 13.061], [7.182, 5.165, 13.381], [8.98, 3.889, 14.311], [2.77, 7.514, 11.984], [4.596, 5.064, 14.089], [8.177, 5.124, 16.067], [6.842, 10.494, 16.431], [9.189, 8.932, 14.396], [7.086, 7.507, 16.657], [4.011, 7.66, 15.967], [2.122, 6.165, 14.258], [4.109, 7.411, 13.747], [11.022, 7.832, 14.126], [0.69, 7.65, 16.032], [2.534, 4.15, 14.504], [7.759, 6.989, 14.665], [2.317, 0.948, 12.834], [3.536, 1.999, 18.155], [2.084, 3.393, 12.366], [7.831, 0.357, 14.412], [2.421, 7.316, 17.456]]}, "run_times": ["melt and quench of 2 cells with the learned potential PET-MAD, 64 runs (167 atoms): 3,577 to 6,317 s each on 4 vCPUs (AMD EPYC, Intel Xeon).", "r²SCAN relaxation in VASP, 128 runs (167 atoms): 1,064 to 16,756 s each on 16 vCPUs (AMD EPYC, Intel Xeon).", "HSE06 single point in VASP, 4 runs (167 atoms): 1,799 to 2,546 s each on 16 vCPUs (AMD EPYC)."]}